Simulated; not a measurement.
{"formula": "TlBr3", "space_group": "C2/m", "property": "electric field gradients and quadrupole couplings", "method": {"name": "r²SCAN+rVV10", "program": "dft", "known_error": "In our tests on 74 crystals, 83 quadrupole couplings of various elements lay typically 10% from the measured ones, and within 25% four times in five, though small ones can be far off."}, "notes": ["The gradients are for atoms at rest. Vzz is the tensor's principal value of largest size. A coupling is the size of eQVzz/h, for the isotope's tabulated quadrupole moment Q (Stone, IAEA, INDC(NDS)-0833, 2021). A site's number counts its element's sites in the structure's order.", "Spin–orbit coupling is left out, which can move the gradients at and beside Tl. In our tests it moved some heavy elements' by next to nothing, and Bi's in Bi₂Se₃ by over half.", "We haven't compared a gradient at Tl with measurement, so the known error doesn't cover it.", "The remaining notes are on the crystal's structure and ground state.", "The gap of a halide in r²SCAN+rVV10 is typically 25 to 35% too narrow, by our tests."], "caution": "The crystal's structure or ground state is in some doubt; see the notes after the results.", "structure": {"cell": {"a": 6.866, "b": 11.893, "c": 6.697, "beta": 109.42}, "sites": [["Tl", "4g", 0, 0.1665, 0], ["Br", "4i", 0.2384, 0, 0.2556], ["Br", "8j", 0.2475, 0.1707, 0.7484]], "relaxed_in": "r²SCAN+rVV10", "starting_structure": "a calculated one from the Alexandria database"}, "values": {"sites": {"Tl": {"Vzz_1e21_V_per_m2": 0.77, "asymmetry": 0.68}, "Br1": {"Vzz_1e21_V_per_m2": -32.2, "asymmetry": 0.25, "Vzz_axis": "at 90° to its shortest bond (to Tl)", "isotope": "79Br", "quadrupole_coupling_size_MHz": 240, "highest_NQR_line_MHz": 121}, "Br2": {"Vzz_1e21_V_per_m2": -32.5, "asymmetry": 0.27, "Vzz_axis": "at 90° to its shortest bond (to Tl)", "isotope": "79Br", "quadrupole_coupling_size_MHz": 242, "highest_NQR_line_MHz": 123}}}, "ground_state": {"method": "r²SCAN+rVV10", "program": "dft", "energy_above_hull_meV_per_atom": 0, "magnetic_order": "none"}, "notes_on_the_results": {"notes": ["By Löwdin's projections, Br1's p orbital along the axis of Vzz holds 1.94 electrons, and the two across it 1.66 each on average; Br2's p orbital along the axis of Vzz holds 1.94 electrons, and the two across it 1.65 each on average. These counts move charge from anions to cations, so they compare only between sites with like neighbours, and to about 0.03 electron. In our tests such counts followed large changes of a gradient, but not always those of about 10%.", "The remaining notes are on the crystal's structure and ground state.", "Learned potentials relaxed some other structures of this formula and put them higher, and DFT didn't calculate them, so one may still be lower."]}, "run_times": {"this_property": ["r²SCAN+rVV10 single point with electric field gradients (8 atoms, 180 k-points): 28 s on 4 vCPUs (Intel Xeon).", "r²SCAN+rVV10 single point (8 atoms, 180 k-points): 34 s on 4 vCPUs (Intel Xeon).", "Together these used 4.1 vCPU-minutes."]}}